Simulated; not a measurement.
{"formula": "V2CrMn3", "space_group": "P4/mmm", "property": "Bader charges", "method": {"name": "r²SCAN, with Bader's analysis of the density", "program": "our DFT code", "known_error": "In our tests on over 100 crystals, our DFT code's and VASP's mean charges of an element differed by 0.01 e in the median, and by about 0.3 e at most, in perchlorates, where our DFT code's match a calculation with all the electrons."}, "notes": ["Sites are numbered by element in the order of the structure's list, and are given only where an element's atoms differ by 0.05 e or more.", "A Bader charge is not an oxidation state: in a salt it's usually smaller, and in an alloy it also counts how the atoms share the space.", "Our own script averages the atoms' charges, and gives any maximum of the density on a bond between two like atoms of a non-metal or metalloid to those atoms.", "Electrons between the atoms, as in an electride, count as an atom's unless the density has a maximum there.", "The remaining notes are on the crystal's structure and ground state.", "r²SCAN can give a metal moments that are too large, or that the real one lacks, and can choose the wrong order.", "r²SCAN's large moments on V or Mn made several metals' volumes over 5% too large in our tests."], "structure": {"cell": {"a": 3.012, "c": 9.044}, "sites": [["V", "2g", 0, 0, 0.3331], ["Cr", "1a", 0, 0, 0], ["Mn", "1d", 0.5, 0.5, 0.5], ["Mn", "2h", 0.5, 0.5, 0.1712]], "relaxed_in": "r²SCAN", "starting_structure": "a calculated one from the Alexandria database"}, "values": {"mean_charges_e": {"V": 0.55, "Cr": 0.18, "Mn": -0.43}, "charges_of_unlike_sites_e": {"Mn1": -0.52, "Mn2": -0.38}, "mean_basin_volumes_Å3": {"V": 11.9, "Cr": 13.5, "Mn": 14.9}}, "ground_state": {"method": "r²SCAN", "program": "our DFT code", "energy_above_hull_meV_per_atom": 0, "magnetic_order": "ferrimagnetic"}, "run_times": {"this_property": ["Our DFT code, r²SCAN single point with Bader charges (6 atoms, 1,024 k-points, spin-polarised): 50 s on 4 vCPUs (AMD EPYC)."]}}